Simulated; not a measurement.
{"formula": "SrPt3Ge", "space_group": "I4mm", "property": "electric field gradients and quadrupole couplings", "method": {"name": "r²SCAN", "program": "dft", "known_error": "These runs use's own PAW data, which differ from the ground state's."}, "notes": ["The gradients are for atoms at rest. Vzz is the tensor's principal value of largest size. A coupling is the size of eQVzz/h, for the isotope's tabulated quadrupole moment Q (Stone, IAEA, INDC(NDS)-0833, 2021). A site's number counts its element's sites in the structure's order.", "Spin–orbit coupling is left out, which can move the gradients at and beside Pt. In our tests it moved some heavy elements' by next to nothing, and Bi's in Bi₂Se₃ by over half."], "caution": "Some of these results are doubtful; see the notes after them.", "structure": {"cell": {"a": 4.175, "c": 11.072}, "sites": [["Sr", "2a", 0, 0, 0], ["Pt", "2a", 0, 0, 0.4195], ["Pt", "4b", 0, 0.5, 0.2518], ["Ge", "2a", 0, 0, 0.633]], "relaxed_in": "r²SCAN", "starting_structure": "a calculated one from the Alexandria database"}, "values": {"sites": {"Sr": {"Vzz_1e21_V_per_m2": 2.18, "asymmetry": 0.0, "isotope": "87Sr", "quadrupole_coupling_size_MHz": 16.1, "highest_NQR_line_MHz": 2.68}, "Pt1": {"Vzz_1e21_V_per_m2": -18.5, "asymmetry": 0.0, "Vzz_axis": "along c (towards a neighbouring Ge)"}, "Pt2": {"Vzz_1e21_V_per_m2": 14.9, "asymmetry": 0.31, "Vzz_axis": "along c"}, "Ge": {"Vzz_1e21_V_per_m2": -10.0, "asymmetry": 0.0, "isotope": "73Ge", "quadrupole_coupling_size_MHz": 47.5, "highest_NQR_line_MHz": 7.91}}}, "ground_state": {"method": "r²SCAN", "program": "dft", "energy_above_hull_meV_per_atom": 14, "magnetic_order": "none"}, "notes_on_the_results": {"notes": ["By Löwdin's projections in the DFT code, Pt1's d orbitals hold 9.08 electrons, and dxy + dx²−y² − (dxz + dyz)/2 − dz² is +0.21, with z along the axis of Vzz; Pt2's d orbitals hold 9.04 electrons, and dxy + dx²−y² − (dxz + dyz)/2 − dz² is −0.07, with z along the axis of Vzz. These counts move charge from anions to cations, so they compare only between sites with like neighbours, and to about 0.03 electron. A positive imbalance makes Vzz more positive, but uneven p orbitals, which aren't counted, often outweigh it.", "The gradient at Pt1 and Pt2 is what is left of large parts that cancel.", "At Sr and Ge, a coarser mesh of k-points may change the gradient by up to a quarter, or by 0.04 × 10²¹ V/m² where it is small.", "We haven't compared a gradient at Pt1 and Pt2 with measurement, so the known error doesn't cover it.", "The remaining notes are on the crystal's structure and ground state.", "The crystal lies 14 meV per atom above another structure of this formula, one built by analogy with a form of SrPt₃P, in space group Cmcm."]}, "run_times": {"this_property": ["r²SCAN single point with electric field gradients (5 atoms, 4,000 k-points): 42 s on 4 vCPUs (Intel Xeon).", "r²SCAN single point with electric field gradients on a coarser k-mesh as a check (5 atoms, 1,944 k-points): 29 s on 4 vCPUs (Intel Xeon).", "r²SCAN single point (5 atoms, 864 k-points): 16 s on 4 vCPUs (AMD EPYC).", "Together these used 5.8 vCPU-minutes."]}}